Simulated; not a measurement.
{"what": "Modifying a surface, as before an etch: OH replaced by F, on hydroxylated rutile SnO₂(110), with 4.7 terminal OH and 4.7 bridging OH per nm²", "coverage": "9 exchanges in the cell, which is 7.0 per nm², or 3/2 for each (1×1) cell of the unreconstructed face", "series": "The coverage changes, through 1, 3, 6, 9 and 12 in the cell.", "method": "Plane-wave PAW DFT in our DFT code, with a smooth cutoff centred on 570 eV, a Γ-centred 2×2 mesh, a dipole correction, and Gaussian smearing of 0.02 eV, extrapolated to zero. Slabs and gases were relaxed in r²SCAN+rVV10. RPBE, rev-vdW-DF2 and HSE06 are single points on the r²SCAN+rVV10 structures and lattice, and of those only rev-vdW-DF2 has dispersion. The cell keeps the untreated lattice, so a modified layer can be strained. Energies have no zero-point, thermal or spin–orbit terms, and none is a barrier. Each slab's energy had a search for lower electronic states, spin-polarised ones included (a lighter one in HSE06). Each gas is the lowest of a few shapes, in each functional's own lowest spin, which needn't be the measured ground state.", "starting_surface": "Sn₄₈H₂₄O₁₀₈, over 128.8 Å². The slab was cut from the bulk crystal, with 4 trilayers, of which the lowest 2 are held. Water was split on it, at places that were sought with the learned potential PET-MAD and ranked in r²SCAN+rVV10. Its back has the same ending, which is held too. Binding on this face changes with the number of layers. On the bare slab, split water is bound about 0.1 eV (6%) more weakly than with five or six.", "search": "Basin hopping with short anneals, on the learned potentials PET-MAD-XS and PET-MAD-S (1.6), which have no spin, tried 15,749 structures, with the added atoms on the surface, in its bonds and beneath it. The lowest structures with other added elements were also tried here, first on a learned potential. The surface's own atoms could move, but none was added or lost beyond the exchange, which fixes only the net composition. A structure didn't count if a molecule had come off (but for a hydride that hydrogen bonds hold), if two like added atoms had bonded, if one lay among the held atoms, or if it stood over 6 Å above the starting top. DFT calculated 16 of them and relaxed 12, with PET-MAD-S choosing the optimiser's steps. The lowest in this cell needn't be the real surface's form, nor one that it can reach.", "known_errors": "This surface's values haven't been checked against measurements. On elemental metals, r²SCAN+rVV10 overbound 14 measured adatoms by a mean 12% of their bonds (0.41 eV), and RPBE erred by 5%. Against nine measured enthalpies of reactions among main-group gases, the bare electronic energies were off by a mean 2% (0.16 eV) in r²SCAN+rVV10, 8% in RPBE, 5% in rev-vdW-DF2 and 2% in HSE06. Against four of tungsten's fluorides, which also lack spin–orbit coupling, r²SCAN+rVV10 overbound by a mean 7% (0.9 eV). Removal energies haven't been checked against measurements, and aren't etch rates. They can jump by several eV between coverages, with how well the hole heals. Of about 1,600 whose remaining atoms another calculation also reached, a fifth were over 10% lower with the rest in its lowest known form. RPBE's removal energies can be far below the others'. In one test each on Si, TiN and HfO₂, relaxing the slabs in RPBE at its own volume raised them by 1, 5 and 19% (up to 0.65 eV), which closed under a fifth of that difference. A second search, twice as hard and from another seed, ended over 0.05 eV a cell above or below the first in 3 of 78 plain overlayers, and in 33 of 76 rebuilt layers. Those 33 differed by a median 3% of the mean reaction energy (0.04 eV), and four by over 10%. On the same structures and one k-point, VASP differed from our DFT code by a mean 0.7% in both 173 reaction energies (0.01 eV) and 100 removal energies (0.03 eV).", "lowest_structure_in_r²SCAN+rVV10": "The added atoms lie on the surface, and break none of its back bonds.", "reaction_energies_eV (negative is downhill)": [{"reaction": "OH(surface) + HF(g) → F(surface) + H₂O(g)", "mean_from_the_starting_surface": {"r²SCAN+rVV10": -0.09, "RPBE": -0.19, "rev-vdW-DF2": -0.05, "HSE06": -0.11}, "methods_on_its_sign": "they agree", "mean_from_6_to_9_in_the_cell": {"r²SCAN+rVV10": 0.19, "RPBE": 0.06, "rev-vdW-DF2": 0.24, "HSE06": 0.16}}, {"reaction": "OH(surface) + 1/2 F₂(g) → F(surface) + 1/2 O₂(g) + 1/2 H₂(g)", "mean_from_the_starting_surface": {"r²SCAN+rVV10": -0.42, "RPBE": -0.52, "rev-vdW-DF2": -0.33, "HSE06": -0.4}, "methods_on_its_sign": "they agree"}], "taking_off_an_atom": {"about": "The energy to take one atom of the surface into the gas, alone or with ligands from within 5 Å. PET-MAD-S ranked up to 12 unlike atoms that have enough within that reach, mostly with only their own and the nearest others, and DFT relaxed what the easiest of those left behind. That had no further search, so each value is an upper bound on its reaction's energy in this cell. A lone atom was taken from a modified site. Bonds and moves are net changes, since a like atom can drop into the hole. Only these products were tried.", "from_this_surface": [{"leaves_as": "SnF₄(g)", "its_unpaired_electrons_in_r²SCAN+rVV10": 0, "energy_eV": {"r²SCAN+rVV10": 7.64, "RPBE": 4.0, "rev-vdW-DF2": 6.19, "HSE06": 6.17}, "methods_on_the_sign": "they agree", "bonds_cut": {"Sn–O": 5, "Sn–F": 4}, "its_ligands": "It had 1 of its 4 ligands, and took 3 from other atoms.", "atoms_tried": 3, "largest_move_of_the_rest_Å": 1.47}]}, "the_modified_layer": {"about": "All in r²SCAN+rVV10, as means over each group. For the surface's own atoms, two numbers are the values before and after the modification. Bonds are judged by distance. A back bond joins two of the starting surface's atoms, other than H and terminal groups, and counts as broken once it's 25% longer or another atom has gone into it. ICOHP (more negative for a stronger covalent bond, and not a bond energy) and the bond order ICOBI come from our DFT code's own, still provisional projection, and compare only between bonds of the same elements. Bader's charges are left out where their basins are in doubt. Löwdin's depend on the projection, and show only trends.", "added_atoms": [{"atoms": "6 F, bonded to 1 Sn", "height_over_those_Å": 1.89, "Bader_charge_e": -0.72, "Löwdin_charge_e": -0.53, "F–Sn": {"length_Å": 1.924, "ICOHP_eV": -5.77, "ICOBI": 0.56}}, {"atoms": "3 F, bonded to 2 Sn", "height_over_those_Å": 1.33, "Bader_charge_e": -0.74, "Löwdin_charge_e": -0.48, "F–Sn": {"length_Å": 2.086, "ICOHP_eV": -3.68, "ICOBI": 0.33}}], "lowest_and_highest_added_atom_over_the_starting_top_Å": [-1.16, -0.46], "mean_distance_to_the_nearest_like_added_atom_Å": {"F": 3.2}, "the_surface's_atoms": [{"atoms": "12 Sn, bonded to 1 F of the added atoms", "rise_Å": 0.0, "Bader_charge_e": [2.61, 2.65], "change_of_Löwdin_charge_e": 0.06, "back_bonds_an_atom": {"before": 5.5, "kept": 5.0, "lost_in_the_exchange": 0.5}, "kept_back_bonds": {"to": "O", "length_Å": [2.069, 2.065], "ICOHP_eV": [-4.64, -4.67], "ICOBI": [0.487, 0.491]}}], "broken_back_bonds_in_the_cell": 0}, "levels_eV": {"about": "The edges are the highest filled and lowest empty levels on the mesh, from the vacuum over the top face. The whole slab's are often states of its untreated back, so the upper half's take only levels with a third or more of their weight above about the starting slab's middle, and can jump by 1 eV or more as a level crosses that share. They are a thin slab's, which may be surface states, and aren't the bulk's ionisation energy or electron affinity.", "edges": {"r²SCAN+rVV10": {"before": {"whole_slab": [-7.49, -5.21], "upper_half": [-7.49, -5.21]}, "after": {"whole_slab": [-9.25, -6.99], "upper_half": [-9.25, -6.99]}}, "HSE06": {"before": {"whole_slab": [-8.39, -5.0], "upper_half": [-8.39, -5.0]}, "after": {"whole_slab": [-10.2, -6.84], "upper_half": [-10.2, -6.84]}}}, "rise_of_the_vacuum_level_over_the_held_atoms'_potential": {"r²SCAN+rVV10": 1.77, "RPBE": 1.72, "rev-vdW-DF2": 1.74, "HSE06": 1.82}}, "other_structures": {"others_that_r²SCAN+rVV10_relaxed_to_within_0.01_to_0.2_eV_a_cell": 4, "some_with_other_sites_or_bonds (which needn't be the next lowest)": [{"r²SCAN+rVV10_energy_above_this_one_eV_a_cell": 0.96, "added_atoms": "6 F bonded to 1 Sn; 2 F bonded to 2 Sn; 1 F bonded to 3 Sn, with at least one of those over 0.6 Å above it. Broken bonds of the surface's own: 0."}]}, "structure": {"about": "Relaxed in r²SCAN+rVV10, in Cartesian Å, and without its 126 deepest atoms.", "cell": [[11.709, 0.0, 0.0], [4.018, 10.997, 0.0], [0.0, 0.0, 34.0]], "added": ["F 3.20 6.59 16.44", "F 8.44 10.26 16.44", "F 9.66 2.93 16.44", "F 12.09 5.03 16.40", "F 6.85 1.36 16.40", "F 5.63 8.70 16.40", "F 13.12 9.15 15.74", "F 7.87 5.48 15.74", "F 2.63 1.82 15.74"], "others": ["H 5.78 2.90 16.29", "H 11.02 6.57 16.29", "H 4.55 10.23 16.29", "O 10.53 7.26 15.78", "O 4.07 10.93 15.78", "O 5.29 3.59 15.78", "O 10.63 9.95 14.59", "O 9.20 0.77 14.59", "O 5.38 6.29 14.59", "O 7.98 8.10 14.59", "O 2.73 4.43 14.59", "O 11.85 2.62 14.59", "Sn 8.54 10.12 14.54", "Sn 3.29 6.45 14.54", "Sn 9.76 2.78 14.54", "Sn 7.13 0.96 14.53", "Sn 5.91 8.29 14.53", "Sn 12.38 4.63 14.53", "Sn 11.77 8.27 14.42", "Sn 14.40 10.12 14.42", "Sn 6.52 4.61 14.42", "Sn 9.16 6.45 14.42", "Sn 1.28 0.94 14.42", "Sn 3.92 2.79 14.42", "O 7.70 2.96 14.33", "O 5.06 1.11 14.33", "O 12.95 6.63 14.33", "O 10.30 4.78 14.33", "O 6.48 10.29 14.33", "O 3.83 8.44 14.33", "O 13.04 9.25 13.16", "O 7.80 5.59 13.16", "O 2.56 1.92 13.16", "O 10.41 7.44 13.14", "O 11.63 0.11 13.14", "O 5.17 3.77 13.14"]}, "run_times": ["r²SCAN+rVV10 relaxation of the starting surface in our DFT code, with other functionals' single points (180 atoms): 3,320 s on 16 vCPUs (Intel Xeon).", "r²SCAN+rVV10 relaxations of a gas in our DFT code, with other functionals' single points, 6 runs (2 to 5 atoms): 29 to 1,851 s each on 8 vCPUs (AMD EPYC, Intel Xeon).", "r²SCAN+rVV10 relaxations with the treatment undone, in our DFT code (180 atoms): 939 s on 16 vCPUs (Intel Xeon).", "HSE06 single points in our DFT code, from r²SCAN+rVV10's states, 2 runs (166 to 180 atoms): 2,795 to 3,615 s each on 32 vCPUs (AMD EPYC 9755, Intel Xeon).", "basin hopping on the learned potentials PET-MAD-XS and PET-MAD-S (1.6), 2 runs (171 atoms): 3,794 to 8,422 s each on 16 vCPUs (AMD EPYC, Intel Xeon).", "r²SCAN+rVV10 relaxations of a coverage's candidates in our DFT code, with other functionals' single points (171 atoms): 3,104 s on 16 vCPUs (AMD EPYC).", "relaxations with a learned potential, and not DFT (171 atoms): 2 s on one shared H100.", "r²SCAN+rVV10 relaxations of the surfaces that products leave behind, in our DFT code, with other functionals' single points (166 atoms): 2,173 s on 16 vCPUs (Intel Xeon)."]}